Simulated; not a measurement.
{"formula": "Hf4Cr2In5", "space_group": "P2/m", "property": "relaxed structure and formation energy", "method": {"name": "r²SCAN", "program": "dft", "known_error": "On magnetic metals in our tests, it missed measured formation enthalpies by 0.08 eV per atom and volumes by 2% on average. Its competing phases and elements may have used any of our builds. Put on one zero, their energies agreed within 0.13 meV per atom in nine of ten, but about one magnetic run in fifty ended in another state."}, "notes": ["A learned potential took the relaxation's first steps, and DFT finished it. No distortion of lower symmetry was looked for, except any that an order of spins or orbitals brings, so the crystal may be unstable against one.", "The values with spin–orbit coupling rest on a further run, with no atom moved and the spins started along c. All the others leave it out.", "The hull is built from a list of measured and predicted phases of these elements, in the same method. Most of those were relaxed by a learned potential and then loosely by DFT, which in a few left the potential's cell as it was.", "In our tests the cohesive energies of 22 transition metals missed by 0.4 eV per atom on average, and a compound carries its elements' errors in proportion.", "The states at the Fermi level are averaged over about 0.1 eV.", "A label such as Hf1 counts that element's sites, in the structure's order.", "Our list of phases has no other structure of this formula, so none was compared.", "r²SCAN puts the magnetic metals Cr, Fe and Co too low in energy beside many of their compounds, so one that has been made can seem unstable, most of all where that element is among its competing phases. In our tests, the formation energies of CoSb, Co₂P, Zr₂Co, HfCo₂, FeGe, FeSi and Cr₃Si lay about 0.1 to 0.2 eV per atom above measured ones, but those of Pt's alloys with Cr or Fe (CrPt₃, FePt, FePt₃ and Fe₃Pt) lay about as far below.", "r²SCAN can give a metal moments that are too large, or that the real one lacks, and can choose the wrong order."], "structure": {"cell": {"a": 7.624, "b": 3.202, "c": 9.419, "beta": 94.31}, "sites": [["Hf", "2m", 0.2788, 0, 0.5633], ["Hf", "2m", 0.3142, 0, 0.1388], ["Cr", "2n", 0.425, 0.5, 0.3634], ["In", "1b", 0, 0.5, 0], ["In", "2n", 0.0477, 0.5, 0.3264], ["In", "2n", 0.3425, 0.5, 0.8562]], "relaxed_in": "r²SCAN", "before_relaxation": {"source": "a calculated one from the Alexandria database", "space_group": "P2/m", "cell": {"a": 7.706, "b": 3.287, "c": 9.052, "beta": 95.41}, "sites": [["Hf", "2m", 0.281, 0, 0.5739], ["Hf", "2m", 0.3115, 0, 0.1617], ["Cr", "2n", 0.4365, 0.5, 0.3888], ["In", "1b", 0, 0.5, 0], ["In", "2n", 0.049, 0.5, 0.3362], ["In", "2n", 0.3529, 0.5, 0.8668]]}}, "values": {"formation_energy_eV_per_atom": -0.121, "energy_above_hull_meV_per_atom": 88, "cohesive_energy_eV_per_atom": 4.16, "band_gap_eV": 0.0, "states_at_fermi_level_per_eV_per_atom": 0.35, "unenhanced_sommerfeld_coefficient_mJ_per_K2_per_mol_of_atoms": 0.83, "density_g_per_cm3": 10.08, "volume_Å3_per_atom": 20.85, "magnetic_order": "ferromagnetic", "kind_of_order_is_decided_in_this_method": true, "net_moment_μB_per_formula_unit": 4.95, "formation_energy_with_spin_orbit_eV_per_atom": -0.125, "band_gap_with_spin_orbit_eV": 0.0, "states_at_fermi_level_with_spin_orbit_per_eV_per_atom": 0.37, "dimensions_of_bonding": 3, "is_polar": false, "nearest_neighbours_Å": {"Hf–Cr": 2.74, "Cr–In": 2.82, "In–In": 3.03}, "neighbours": {"Hf1": "4 Cr (2 at 2.77 and 2 at 2.81 Å), 6 In (2 at 3.17, 2 at 3.19 and 2 at 3.20 Å) and 2 Hf at 3.20 Å", "Hf2": "2 Cr at 2.74 Å (72° apart), 8 In at 3.07 to 3.22 Å and 2 Hf at 3.20 Å", "Cr": "6 Hf (2 at 2.74, 2 at 2.77 and 2 at 2.81 Å), 3 Cr (1 at 2.74 and 2 at 3.20 Å) and 2 In at 2.82 and 2.87 Å", "In1": "6 In (2 at 3.03, 2 at 3.07 and 2 at 3.20 Å) and 4 Hf at 3.09 Å", "In2": "1 Cr at 2.87 Å, 5 In at 3.07 to 3.40 Å and 6 Hf (2 at 3.17, 2 at 3.20 and 2 at 3.22 Å)", "In3": "1 Cr at 2.82 Å, 5 In at 3.03 to 3.48 Å and 6 Hf (2 at 3.07, 2 at 3.13 and 2 at 3.19 Å)"}, "lowest_mixture_of_other_formulas": [{"formula": "HfIn", "space_group": "P4/mmm", "share_of_atoms": 0.606, "formation_energy_eV_per_atom": -0.257, "structure_is_by_analogy": true}, {"formula": "Hf2In5", "space_group": "P4/mbm", "share_of_atoms": 0.212, "formation_energy_eV_per_atom": -0.251, "structure_is_from": "the Materials Project"}, {"formula": "Cr", "share_of_atoms": 0.182}], "energy_above_that_mixture_meV_per_atom": 88}, "notes_on_the_results": {"notes": ["The formation energy is relative to hcp Hf, antiferromagnetic bcc Cr and tetragonal In."]}, "run_times": {"relaxation_and_ground_state": ["The learned potential PET-OMat, first guess at the structure, which DFT may not use (11 atoms): 9 s on 4 vCPUs (Intel Xeon).", "r²SCAN single point, 6 runs (11 atoms): from 24 s (48 k-points, spin-polarised) to 38 s (200 k-points, light settings) on 4 vCPUs (Intel Xeon), summing to 3.0 min.", "r²SCAN single point, 29 runs: from 9 s (11 atoms, 144 k-points, spin-polarised, light settings) to 56 s (22 atoms, 70 k-points, spin-polarised, light settings) on 16 vCPUs, summing to 12 min.", "r²SCAN relaxation, 5 runs: from 13 s (11 atoms, 180 k-points, 6 steps) to 72 s (11 atoms, 160 k-points, spin-polarised, 7 steps) on 16 vCPUs, summing to 3.8 min.", "r²SCAN single point with band energies (11 atoms, 400 k-points, bands at 289 k-points, spin-polarised): 39 s on 16 vCPUs (AMD EPYC).", "r²SCAN single point with density of states (11 atoms, 108 k-points, 864-point k-mesh for the density of states, spin-polarised): 30 s on 16 vCPUs (Intel Xeon).", "r²SCAN+SOC single point with density of states (11 atoms, 108 k-points, 864-point k-mesh for the density of states): 1.7 min on 16 vCPUs (AMD EPYC).", "Together these used 5.3 vCPU-hours."]}}